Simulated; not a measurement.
{"formula": "C4H6N4O", "space_group": "P2_1/c", "property": "band gap", "method": {"name": "HSE06, without phonons or spin–orbit coupling, but for the values that name the coupling", "program": "dft", "known_error": "In our tests on crystals of molecules or rare-gas atoms, HSE06's gap was 2 to 4.6 eV narrower than our G₀W₀'s and 3.8 narrower than one measured band gap, though 0.3 above one edge of absorption."}, "notes": ["HSE06's band edges were sought on its k-mesh, at points where the ground state's bands lie at or near their edges, and where its own levels pointed to a narrower gap. So a place that symmetry doesn't fix is usually taken from those bands, and is only rough.", "Coordinates of k are in the reciprocal axes of the conventional cell."], "caution": "The crystal's structure or ground state is in some doubt; see the notes after the results.", "values": {"band_gap_eV": 4.99, "gap_type": "indirect", "valence_top_at": "zone-boundary point k = (0.5, 0, 0)", "conduction_bottom_at": "Γ", "least_direct_gap_eV": 5.05, "least_direct_gap_at": "near k = (0.38, 0, 0.15)", "band_gap_with_spin_orbit_eV": 4.99}, "structure": {"cell": {"a": 5.002, "b": 13.117, "c": 8.495, "beta": 96.86}, "sites": [["C", "4e", 0.0549, 0.1072, 0.3567], ["C", "4e", 0.1405, 0.148, 0.5048], ["C", "4e", 0.1701, 0.6514, 0.242], ["C", "4e", 0.2056, 0.0297, 0.2967], ["H", "4e", 0.0728, 0.1118, 1.0029], ["H", "4e", 0.2134, 0.1328, 0.8335], ["H", "4e", 0.2384, 0.0184, 0.9198], ["H", "4e", 0.2648, 0.751, 0.0697], ["H", "4e", 0.4127, 0.1157, 0.0078], ["H", "4e", 0.461, 0.7405, 0.7528], ["O", "4e", 0.2291, 0.6233, 0.3854], ["N", "4e", 0.2071, 0.1869, 0.6266], ["N", "4e", 0.2339, 0.0958, 0.9417], ["N", "4e", 0.3149, 0.7233, 0.1804], ["N", "4e", 0.3252, 0.5343, 0.741]], "relaxed_in": "r²SCAN+rVV10", "starting_structure": "a measured one from the Crystallography Open Database"}, "ground_state": {"method": "r²SCAN+rVV10", "program": "dft", "energy_above_hull_meV_per_atom": 158, "band_gap_eV": 4.05, "magnetic_order": "none"}, "notes_on_the_results": {"notes": ["Spin–orbit coupling doesn't change the gap in r²SCAN on this structure, and so is taken not to change HSE06's.", "The remaining notes are on the crystal's structure and ground state.", "Another structure of this formula, a measured one (COD 2018079) in space group P2_1/c too, made of separate C₄H₆ON₄ molecules, lies 97 meV per atom below the crystal."]}, "run_times": {"this_property": ["HSE06 single point with band energies (60 atoms, 12 k-points, bands at 8 k-points): 16 s on 16 vCPUs (AMD EPYC).", "r²SCAN single point, 2 runs (60 atoms): 8 s (72 k-points) and 11 s (20 k-points) on 16 vCPUs.", "r²SCAN single point with band energies, 2 runs (60 atoms, 20 k-points): 14 s (bands at 20 k-points) and 22 s (bands at 55 k-points) on 16 vCPUs (Intel Xeon).", "r²SCAN+SOC single point with band energies (60 atoms, 20 k-points, with a search for the band edges over many further k-points): 26 s on 16 vCPUs (Intel Xeon).", "Together these used 26 vCPU-minutes.", "Of these, the runs added for a study of the band edges with spin–orbit coupling (methods run: r²SCAN, r²SCAN+SOC) used 22 vCPU-minutes.", "A calculation may also rest on runs that weren't added for it."]}}